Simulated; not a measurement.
{"material": "NiGe on AlGaN₂(000-1)", "family": "contacts to nitride semiconductors", "design": {"semiconductor": "AlGaN2", "face": "(000-1)", "contact": "NiGe"}, "name": "NiGe on AlGaN₂(000-1)", "semiconductor": "AlGaN2", "semiconductor_face": "(000-1)", "contact": "NiGe", "contact_structure": "MnP type", "contact_space_group": "Pnma", "spin": "none, so any magnetic order is left out", "terminating_element": null, "segregated_element": null, "method": "Periodic cells of alternating semiconductor and contact, each with two interfaces and its own orientation of the contact, which takes the strain. The learned potential PET-MAD chose each cell's endings and arrangement. Our DFT code then relaxed all but the semiconductor's middle in r²SCAN (PAW, 480 eV). A barrier joins r²SCAN's Fermi level to the bulk's HSE06 band edges through the electrostatic potential in that middle, with spin–orbit coupling in the valence edge. It is the named face's, and the interface energy is the mean of that face's and the opposite one's. The interface energy is against the bulk semiconductor and the strained contact, whose strain energy is the learned potential's, at the chemical potentials given, and against the pure element for any added atoms. A relaxation has settled once its forces are under 0.12 eV/Å and the next step promises under 0.03 eV, or once they are under 0.35 eV/Å and two steps have gained under 0.03 eV.", "check_against_measurements": {"summary": "This method failed its comparison with measurements on such contacts. Against published electron barriers of 13 contacts on GaN and AlN, it was 1.16 eV off (root mean square), though studies of n-type and p-type layers differ by more than that among themselves. Within one study, the difference between two contacts was 1.00 eV off, which is worse than the 0.42 eV of predicting none. AlGaN₂, BN, most compounds and interface energies are unchecked. That comparison came before the search was made to favour stoichiometric faces, and a rerun of most of its cases was still worse than predicting none. The calculated gaps of GaN and AlN are 3.15 and 5.61 eV, against a measured 3.43 (Liu et al., MRS Proceedings) and 6.02 (Physical Review B 82, 075208, 2010). So these values are this method's, and aren't known to be a real contact's.", "properties": {}}, "notes": ["on this polar face the barrier is rough, as the potential's slope in the semiconductor's middle is followed in a straight line to the face", "every interface is clean and at 0 K; the search lets the outer 3 to 4 Å of each crystal mix, which for a reactive metal can take up most or all of the contact, as that may be only 11 Å thick", "the search is short and can miss the lowest arrangement, and the barriers have no image lowering or band bending", "the k-mesh is shifted to leave out the zone's centre, so states at a band's very edge aren't sampled; a negative barrier means that the Fermi level lies in the band, and its size is rough", "VASP supplied the band edges' small steps from the k-mesh to the true extrema, and the spin–orbit shift", "AlGaN₂ is an ordered crystal, which stands for the alloy with equal parts", "the search could add or remove outer atoms, so the element that meets the contact needn't be the one that usually ends this face"], "caution": "Some of these results are doubtful; see the notes after them.", "electron_barrier_eV": 2.15, "hole_barrier_eV": 2.03, "hse06_band_gap_eV": 4.18, "interface_energy_J_per_m2": 1.23, "values_are": "means over the cells", "cells_without_a_result": 0, "barrier_standard_error_eV": 0.19, "barrier_standard_error_is": "from the 0.27 eV by which such a contact's cells usually scatter", "chemical_potentials_against_the_elements_eV": {"Al": -1.51, "Ga": -1.51, "N": -0.76, "Ni": -0.26, "Ge": -0.26}, "cells": [{"contact_face": "(011)", "contact_strains_percent": [2.6, -6.8], "area_angstrom2": 34.3, "formula": "Al20Ga16Ge18N36Ni17", "electron_barrier_eV": 2.07, "hole_barrier_eV": 2.11, "interface_energy_J_per_m2": 1.04, "rough_electron_barrier_at_the_opposite_face_eV": 0.89, "k_mesh": [6, 4, 1], "largest_force_eV_per_angstrom": 0.092, "relaxation_settled": true, "thickest_mixed_layer_angstrom": 0.0, "contact_atoms": 35, "contact_atoms_over_3.6_angstrom_from_the_semiconductors": 24, "structure_from_the_learned_potential": {"lattice_angstrom": [[4.718, 2.724, 0.0], [-3.145, 5.448, 0.0], [3.795, -1.293, 36.975]], "species": ["Ni", "Ni", "Ni", "Ni", "Ge", "Ge", "Ge", "Ge", "Ni", "Al", "Al", "Al", "Al", "N", "N", "N", "N", "Ga", "Ga", "Ga", "Ga", "N", "N", "N", "N", "Al", "Al", "Al", "Al", "N", "N", "N", "N", "Ga", "Ga", "Ga", "Ga", "N", "N", "N", "N", "Al", "Al", "Al", "Al", "N", "N", "N", "N", "Ga", "Ga", "Ga", "Ga", "N", "N", "N", "N", "Al", "Al", "Al", "Al", "N", "N", "N", "N", "Ga", "Ga", "Ga", "Ga", "N", "N", "N", "N", "Al", "Al", "Al", "Al", "N", "N", "N", "N", "Ge", "Ge", "Ni", "Ni", "Ni", "Ni", "Ge", "Ge", "Ge", "Ge", "Ni", "Ni", "Ni", "Ni", "Ge", "Ge", "Ge", "Ge", "Ni", "Ni", "Ni", "Ni", "Ge", "Ge", "Ge", "Ge"], "cartesian_positions_angstrom": [[1.415, 0.891, -14.638], [2.09, 4.856, -15.07], [0.022, 3.235, -14.618], [0.752, 7.218, -14.723], [0.052, 5.254, -13.442], [1.954, 2.769, -13.27], [0.003, 0.355, -12.904], [-1.458, 2.478, -13.011], [1.498, 6.37, -12.061], [1.607, 2.72, -10.554], [-0.015, 5.426, -10.482], [3.141, 5.438, -10.426], [-0.004, 0.017, -10.373], [1.564, 6.355, -9.873], [0.015, 3.611, -9.966], [1.585, 0.916, -9.931], [3.134, 3.633, -9.894], [0.01, 3.624, -7.94], [1.582, 0.916, -7.923], [3.134, 3.631, -7.906], [1.57, 6.354, -7.864], [-1.562, 2.725, -7.29], [0.003, 0.01, -7.292], [-0.007, 5.435, -7.291], [1.569, 2.722, -7.282], [-1.567, 2.724, -5.37], [-0.003, 5.443, -5.37], [0.002, 0.004, -5.371], [1.572, 2.723, -5.368], [1.572, 6.355, -4.832], [-1.572, 6.355, -4.823], [3.145, 3.632, -4.825], [0.001, 3.63, -4.821], [1.573, 6.356, -2.846], [-1.573, 6.356, -2.846], [3.145, 3.632, -2.846], [0.0, 3.632, -2.846], [-1.573, 2.724, -2.178], [0.0, 5.448, -2.178], [0.0, 0.0, -2.178], [1.573, 2.724, -2.178], [-1.573, 2.724, -0.286], [0.0, 5.448, -0.286], [0.0, 0.0, -0.286], [1.573, 2.724, -0.286], [1.573, 6.356, 0.286], [-1.573, 6.356, 0.286], [3.145, 3.632, 0.286], [0.0, 3.632, 0.286], [1.573, 6.356, 2.252], [-1.573, 6.356, 2.252], [3.145, 3.632, 2.252], [0.0, 3.632, 2.252], [-1.573, 2.724, 2.919], [0.0, 5.448, 2.919], [0.0, 0.0, 2.919], [1.573, 2.724, 2.919], [-1.571, 2.724, 4.806], [0.001, 5.448, 4.815], [0.001, -0.0, 4.806], [1.574, 2.724, 4.814], [1.578, 6.358, 5.392], [-1.577, 6.353, 5.386], [3.15, 3.634, 5.393], [-0.003, 3.629, 5.386], [-1.588, 6.347, 7.34], [-0.016, 3.623, 7.341], [1.589, 6.366, 7.354], [3.162, 3.641, 7.354], [1.575, 2.725, 7.97], [0.002, 5.45, 7.969], [3.141, 5.446, 8.066], [-3.148, 5.447, 8.068], [1.615, 2.745, 9.823], [0.041, 5.473, 9.822], [3.11, 5.427, 9.998], [1.538, 8.151, 10.001], [0.021, 3.644, 10.398], [-1.55, 6.367, 10.408], [3.12, 3.617, 10.555], [1.547, 6.34, 10.557], [0.445, 3.894, 12.214], [2.021, 1.165, 12.229], [2.758, 3.422, 12.6], [1.196, 6.13, 12.603], [0.44, 2.088, 13.624], [-1.11, 4.793, 13.642], [1.364, 8.053, 14.041], [2.922, 5.324, 14.083], [0.408, 5.675, 15.07], [1.974, 2.969, 15.028], [3.68, 2.156, 16.396], [-0.295, 3.436, 15.782], [-1.882, 6.203, 15.758], [2.095, 4.814, 16.464], [2.716, 7.026, 17.158], [-0.4, 1.572, 17.231], [0.578, 3.949, 18.083], [2.299, 1.342, 18.021], [2.786, 3.576, 18.839], [-1.194, 4.928, 19.356], [0.566, 1.967, 19.482], [1.355, 6.061, 18.792], [4.509, 2.571, 20.196], [-1.54, 2.744, 20.29], [0.161, 5.475, 21.098], [1.957, 2.95, 21.157]]}, "structure_relaxed_in_r2scan": {"lattice_angstrom": [[4.718, 2.724, 0.0], [-3.145, 5.448, 0.0], [3.891, -1.36, 37.071]], "species": ["Ni", "Ni", "Ni", "Ni", "Ge", "Ge", "Ge", "Ge", "Ni", "Al", "Al", "Al", "Al", "N", "N", "N", "N", "Ga", "Ga", "Ga", "Ga", "N", "N", "N", "N", "Al", "Al", "Al", "Al", "N", "N", "N", "N", "Ga", "Ga", "Ga", "Ga", "N", "N", "N", "N", "Al", "Al", "Al", "Al", "N", "N", "N", "N", "Ga", "Ga", "Ga", "Ga", "N", "N", "N", "N", "Al", "Al", "Al", "Al", "N", "N", "N", "N", "Ga", "Ga", "Ga", "Ga", "N", "N", "N", "N", "Al", "Al", "Al", "Al", "N", "N", "N", "N", "Ge", "Ge", "Ni", "Ni", "Ni", "Ni", "Ge", "Ge", "Ge", "Ge", "Ni", "Ni", "Ni", "Ni", "Ge", "Ge", "Ge", "Ge", "Ni", "Ni", "Ni", "Ni", "Ge", "Ge", "Ge", "Ge"], "cartesian_positions_angstrom": [[1.416, 0.671, -14.686], [2.153, 4.59, -15.11], [-0.265, 3.578, -14.692], [0.361, 7.722, -15.047], [0.238, 5.558, -13.563], [1.554, 2.698, -13.353], [-0.111, 0.226, -12.985], [-1.444, 2.475, -13.014], [1.57, 6.335, -11.939], [1.607, 2.73, -10.62], [-0.012, 5.428, -10.503], [3.164, 5.425, -10.422], [0.001, 0.007, -10.416], [1.579, 6.345, -9.83], [0.028, 3.613, -9.946], [1.583, 0.923, -9.943], [3.141, 3.617, -9.891], [0.02, 3.624, -7.958], [1.585, 0.916, -7.956], [3.141, 3.621, -7.93], [1.579, 6.349, -7.884], [-1.552, 2.718, -7.282], [0.012, 0.006, -7.283], [-0.004, 5.436, -7.283], [1.577, 2.717, -7.275], [-1.562, 2.72, -5.379], [-0.001, 5.441, -5.379], [0.006, 0.002, -5.38], [1.576, 2.72, -5.377], [1.576, 6.352, -4.822], [-1.569, 6.353, -4.812], [3.149, 3.628, -4.814], [0.004, 3.628, -4.811], [1.573, 6.356, -2.846], [-1.573, 6.356, -2.846], [3.145, 3.632, -2.846], [0.0, 3.632, -2.846], [-1.573, 2.724, -2.178], [0.0, 5.448, -2.178], [0.0, 0.0, -2.178], [1.573, 2.724, -2.178], [-1.573, 2.724, -0.286], [0.0, 5.448, -0.286], [0.0, 0.0, -0.286], [1.573, 2.724, -0.286], [1.573, 6.356, 0.286], [-1.573, 6.356, 0.286], [3.145, 3.632, 0.286], [0.0, 3.632, 0.286], [1.573, 6.356, 2.252], [-1.573, 6.356, 2.252], [3.145, 3.632, 2.252], [0.0, 3.632, 2.252], [-1.573, 2.724, 2.919], [0.0, 5.448, 2.919], [0.0, 0.0, 2.919], [1.573, 2.724, 2.919], [-1.572, 2.724, 4.812], [0.002, 5.45, 4.82], [0.001, 0.001, 4.813], [1.575, 2.725, 4.82], [1.578, 6.359, 5.389], [-1.576, 6.354, 5.381], [3.151, 3.635, 5.389], [-0.003, 3.63, 5.378], [-1.584, 6.349, 7.345], [-0.013, 3.625, 7.338], [1.593, 6.368, 7.359], [3.166, 3.643, 7.358], [1.577, 2.73, 7.958], [0.007, 5.449, 7.959], [3.148, 5.449, 8.052], [-3.142, 5.45, 8.059], [1.609, 2.753, 9.822], [0.043, 5.464, 9.822], [3.111, 5.428, 9.995], [1.543, 8.154, 10.004], [0.017, 3.641, 10.406], [-1.538, 6.377, 10.39], [3.119, 3.618, 10.526], [1.548, 6.339, 10.523], [0.405, 3.865, 12.245], [2.09, 1.209, 12.188], [2.723, 3.456, 12.58], [1.209, 6.078, 12.578], [0.503, 1.999, 13.623], [-1.172, 4.88, 13.607], [1.31, 8.021, 14.004], [2.989, 5.358, 13.988], [0.392, 5.658, 15.042], [1.946, 2.951, 15.083], [3.678, 2.097, 16.406], [-0.333, 3.464, 15.754], [-1.878, 6.152, 15.768], [2.068, 4.848, 16.443], [2.738, 7.033, 17.192], [-0.417, 1.57, 17.13], [0.579, 3.963, 18.072], [2.27, 1.306, 18.061], [2.812, 3.569, 18.747], [-1.158, 4.88, 19.48], [0.508, 2.007, 19.416], [1.329, 6.092, 18.772], [4.486, 2.617, 20.201], [-1.672, 2.653, 20.256], [0.378, 5.659, 21.083], [1.672, 2.788, 21.241]]}}, {"contact_face": "(110)", "contact_strains_percent": [-0.6, -6.1], "area_angstrom2": 34.3, "formula": "Al20Ga16Ge18N36Ni20", "electron_barrier_eV": 2.24, "hole_barrier_eV": 1.94, "interface_energy_J_per_m2": 1.43, "rough_electron_barrier_at_the_opposite_face_eV": 1.02, "k_mesh": [6, 4, 1], "largest_force_eV_per_angstrom": 0.106, "relaxation_settled": true, "thickest_mixed_layer_angstrom": 0.0, "contact_atoms": 38, "contact_atoms_over_3.6_angstrom_from_the_semiconductors": 25, "structure_from_the_learned_potential": {"lattice_angstrom": [[4.718, 2.724, 0.0], [-3.145, 5.448, 0.0], [-2.458, 1.116, 37.485]], "species": ["Ni", "Ni", "Ge", "Ge", "Ni", "Ni", "Ge", "Ge", "Ni", "Ni", "Al", "Al", "Al", "N", "Al", "N", "N", "N", "Ga", "Ga", "Ga", "N", "N", "N", "N", "Ga", "Al", "Al", "Al", "Al", "N", "N", "N", "N", "Ga", "Ga", "Ga", "Ga", "N", "N", "N", "N", "Al", "Al", "Al", "Al", "N", "N", "N", "N", "Ga", "Ga", "Ga", "Ga", "N", "N", "N", "N", "Al", "Al", "Al", "Al", "N", "N", "N", "N", "Ga", "Ga", "Ga", "Ga", "N", "N", "N", "N", "Al", "Al", "Al", "Al", "N", "N", "N", "N", "Ni", "Ge", "Ge", "Ni", "Ni", "Ni", "Ge", "Ge", "Ni", "Ni", "Ge", "Ge", "Ni", "Ni", "Ge", "Ge", "Ni", "Ni", "Ge", "Ge", "Ni", "Ni", "Ge", "Ge", "Ni", "Ni", "Ge", "Ge"], "cartesian_positions_angstrom": [[0.109, 3.661, -15.122], [0.83, 7.837, -15.187], [0.801, 1.41, -14.665], [-1.972, 4.127, -14.116], [-0.382, 5.826, -13.722], [3.474, 4.664, -13.485], [1.08, 4.044, -12.935], [3.414, 2.449, -12.821], [1.122, 1.756, -12.409], [1.677, 6.145, -12.16], [-0.007, 5.433, -10.513], [1.565, 8.164, -10.502], [-1.488, 2.671, -10.526], [1.572, 0.902, -9.977], [1.565, 2.776, -10.377], [1.599, 6.328, -9.97], [-0.02, 3.658, -9.871], [3.164, 3.625, -9.873], [-0.015, 3.642, -7.898], [3.154, 3.633, -7.9], [1.584, 6.343, -7.92], [1.568, 2.723, -7.297], [1.581, 8.16, -7.296], [0.003, 5.46, -7.291], [-1.575, 2.721, -7.273], [1.572, 0.906, -7.918], [-1.573, 2.723, -5.363], [0.002, 5.452, -5.369], [0.005, -0.004, -5.372], [1.573, 2.723, -5.376], [1.573, 6.356, -4.822], [-1.573, 6.356, -4.826], [3.148, 3.628, -4.828], [0.001, 3.633, -4.827], [1.573, 6.356, -2.846], [-1.573, 6.356, -2.846], [3.145, 3.632, -2.846], [0.0, 3.632, -2.846], [-1.573, 2.724, -2.178], [0.0, 5.448, -2.178], [0.0, 0.0, -2.178], [1.573, 2.724, -2.178], [-1.573, 2.724, -0.286], [0.0, 5.448, -0.286], [0.0, 0.0, -0.286], [1.573, 2.724, -0.286], [1.573, 6.356, 0.286], [-1.573, 6.356, 0.286], [3.145, 3.632, 0.286], [0.0, 3.632, 0.286], [1.573, 6.356, 2.252], [-1.573, 6.356, 2.252], [3.145, 3.632, 2.252], [0.0, 3.632, 2.252], [-1.573, 2.724, 2.919], [0.0, 5.448, 2.919], [0.0, 0.0, 2.919], [1.573, 2.724, 2.919], [-1.571, 2.722, 4.809], [0.001, 5.449, 4.814], [0.001, 0.0, 4.812], [1.574, 2.726, 4.81], [1.577, 6.354, 5.388], [-1.574, 6.36, 5.386], [3.146, 3.632, 5.393], [-0.002, 3.629, 5.391], [1.565, 0.92, 7.342], [-0.01, 3.626, 7.35], [1.585, 6.351, 7.346], [3.153, 3.635, 7.355], [-0.008, 5.451, 7.983], [-3.138, 5.441, 8.014], [1.573, 2.738, 8.027], [3.145, 5.442, 8.047], [0.004, 5.47, 9.849], [1.566, 8.142, 9.909], [1.609, 2.77, 9.914], [3.126, 5.408, 9.965], [1.571, 0.942, 10.432], [1.546, 6.325, 10.472], [-0.021, 3.65, 10.46], [3.191, 3.61, 10.528], [1.046, 6.113, 12.333], [1.684, 1.027, 12.364], [0.039, 3.985, 12.343], [3.903, 3.285, 12.358], [-1.972, 4.522, 13.502], [1.744, 3.059, 13.543], [3.223, 4.981, 13.782], [0.55, 7.462, 14.334], [0.424, 1.188, 14.752], [1.26, 5.35, 14.93], [-1.045, 4.92, 15.534], [1.147, 3.17, 15.81], [-1.158, 2.706, 16.326], [-0.404, 6.918, 16.439], [4.316, 3.246, 16.904], [1.512, 5.859, 17.315], [-1.665, 4.932, 17.865], [2.236, 3.631, 17.883], [-0.095, 3.197, 18.41], [2.157, 1.481, 18.818], [-0.175, 1.029, 19.314], [0.559, 5.192, 19.402], [2.103, 6.986, 19.954], [2.486, 4.179, 20.262], [-0.676, 3.27, 20.806], [3.196, 1.958, 20.918], [0.852, 1.484, 21.409], [-0.04, 5.258, 21.866]]}, "structure_relaxed_in_r2scan": {"lattice_angstrom": [[4.718, 2.724, 0.0], [-3.145, 5.448, 0.0], [-2.356, 1.071, 37.564]], "species": ["Ni", "Ni", "Ge", "Ge", "Ni", "Ni", "Ge", "Ge", "Ni", "Ni", "Al", "Al", "Al", "N", "Al", "N", "N", "N", "Ga", "Ga", "Ga", "N", "N", "N", "N", "Ga", "Al", "Al", "Al", "Al", "N", "N", "N", "N", "Ga", "Ga", "Ga", "Ga", "N", "N", "N", "N", "Al", "Al", "Al", "Al", "N", "N", "N", "N", "Ga", "Ga", "Ga", "Ga", "N", "N", "N", "N", "Al", "Al", "Al", "Al", "N", "N", "N", "N", "Ga", "Ga", "Ga", "Ga", "N", "N", "N", "N", "Al", "Al", "Al", "Al", "N", "N", "N", "N", "Ni", "Ge", "Ge", "Ni", "Ni", "Ni", "Ge", "Ge", "Ni", "Ni", "Ge", "Ge", "Ni", "Ni", "Ge", "Ge", "Ni", "Ni", "Ge", "Ge", "Ni", "Ni", "Ge", "Ge", "Ni", "Ni", "Ge", "Ge"], "cartesian_positions_angstrom": [[0.006, 3.742, -15.184], [0.724, 7.89, -15.218], [0.681, 1.466, -14.779], [-2.052, 4.255, -14.127], [-0.48, 5.969, -13.827], [3.38, 4.756, -13.588], [1.003, 4.253, -13.029], [3.317, 2.552, -12.811], [0.994, 2.061, -12.598], [1.626, 6.265, -12.178], [0.025, 5.415, -10.477], [1.592, 8.162, -10.503], [-1.476, 2.667, -10.596], [1.602, 0.866, -9.913], [1.593, 2.713, -10.446], [1.622, 6.32, -9.935], [0.012, 3.622, -9.882], [3.175, 3.62, -9.891], [0.003, 3.618, -7.926], [3.162, 3.624, -7.934], [1.6, 6.332, -7.938], [1.585, 2.706, -7.288], [1.588, 8.149, -7.287], [0.022, 5.438, -7.281], [-1.56, 2.708, -7.267], [1.589, 0.885, -7.931], [-1.565, 2.714, -5.372], [0.01, 5.44, -5.378], [0.008, -0.012, -5.381], [1.581, 2.713, -5.384], [1.58, 6.347, -4.812], [-1.566, 6.346, -4.817], [3.153, 3.62, -4.816], [0.009, 3.623, -4.815], [1.573, 6.356, -2.846], [-1.573, 6.356, -2.846], [3.145, 3.632, -2.846], [0.0, 3.632, -2.846], [-1.573, 2.724, -2.178], [0.0, 5.448, -2.178], [0.0, 0.0, -2.178], [1.573, 2.724, -2.178], [-1.573, 2.724, -0.286], [0.0, 5.448, -0.286], [0.0, 0.0, -0.286], [1.573, 2.724, -0.286], [1.573, 6.356, 0.286], [-1.573, 6.356, 0.286], [3.145, 3.632, 0.286], [0.0, 3.632, 0.286], [1.573, 6.356, 2.252], [-1.573, 6.356, 2.252], [3.145, 3.632, 2.252], [0.0, 3.632, 2.252], [-1.573, 2.724, 2.919], [0.0, 5.448, 2.919], [0.0, 0.0, 2.919], [1.573, 2.724, 2.919], [-1.575, 2.72, 4.813], [-0.003, 5.446, 4.819], [-0.003, -0.002, 4.816], [1.57, 2.725, 4.814], [1.573, 6.352, 5.382], [-1.578, 6.359, 5.382], [3.142, 3.629, 5.388], [-0.006, 3.627, 5.385], [1.559, 0.919, 7.345], [-0.015, 3.62, 7.35], [1.581, 6.346, 7.347], [3.147, 3.63, 7.355], [-0.013, 5.446, 7.967], [-3.143, 5.436, 8.003], [1.568, 2.737, 8.019], [3.141, 5.436, 8.037], [-0.005, 5.467, 9.839], [1.559, 8.131, 9.905], [1.599, 2.768, 9.918], [3.115, 5.405, 9.965], [1.564, 0.936, 10.401], [1.532, 6.314, 10.453], [-0.036, 3.649, 10.448], [3.191, 3.605, 10.52], [1.026, 6.121, 12.34], [1.674, 1.014, 12.326], [0.045, 4.003, 12.334], [3.906, 3.314, 12.374], [-1.985, 4.526, 13.487], [1.728, 3.04, 13.531], [3.21, 4.989, 13.78], [0.527, 7.464, 14.326], [0.425, 1.178, 14.744], [1.261, 5.349, 14.925], [-1.043, 4.894, 15.523], [1.154, 3.168, 15.812], [-1.138, 2.695, 16.348], [-0.42, 6.896, 16.445], [4.316, 3.211, 16.893], [1.524, 5.87, 17.31], [-1.648, 4.957, 17.875], [2.255, 3.635, 17.905], [-0.075, 3.202, 18.411], [2.151, 1.498, 18.841], [-0.182, 1.044, 19.324], [0.557, 5.199, 19.399], [2.106, 6.991, 19.947], [2.485, 4.208, 20.291], [-0.667, 3.301, 20.792], [3.222, 1.99, 20.93], [0.882, 1.508, 21.408], [-0.041, 5.288, 21.858]]}}], "notes_on_the_results": {"known_limit": "This design's search didn't favour stoichiometric faces. ", "notes": ["the chemical potentials given are in the middle of the range that the two crystals allow; the search could add or remove atoms at those, as if from a reservoir, and the interface energy includes what that gained; had the two crystals been their only source, with pure elements left over, the same cells would give about 3.4 J/m², or less if those elements reacted in turn"]}, "run_times": ["structure search with the learned potential PET-MAD, 2 runs (107 to 110 atoms): 502 to 686 s each on 16 vCPUs (AMD EPYC, Intel Xeon).", "r²SCAN relaxation in our DFT code, 2 runs (107 to 110 atoms): 137 to 170 s each on 16 vCPUs (AMD EPYC).", "r²SCAN single point in our DFT code (107 atoms): 526 s on 16 vCPUs (Intel Xeon).", "r²SCAN single point in our DFT code (110 atoms): 135 s on 16 vCPUs (Intel Xeon)."]}